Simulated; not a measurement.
{"formula": "Nb2AlC", "space_group": "P6_3/mmc", "property": "sound speeds, the Debye temperature, and rough estimates of the thermal conductivity", "method": {"name": "Christoffel's equation for sound, starting from the crystal as relaxed in r²SCAN+D3", "program": "dft", "run_in": "r²SCAN+D3", "by_quantity": ["Debye temperature, longitudinal speed of sound, transverse speed of sound: r²SCAN+D3, from the elastic constants"], "in_general": "The elastic constants, from strained cells in the ground state's own method, give the speeds and the Debye temperature. Cahill's model gives the conductivity of a glass, and Slack's formula a rough one for the crystal, with no scattering calculated and the anharmonicity guessed from Poisson's ratio. In our test on 51 measured crystals, with r²SCAN's elastic constants, Slack's was typically off by a factor of 2.6, either way. The ground state's own program gives the stresses. Our own scripts fit the elastic constants to them, and apply the published formulas."}, "structure": {"cell": {"a": 3.089, "c": 13.893}, "sites": [["Nb", "4f", "1/3", "2/3", 0.5898], ["Al", "2c", "1/3", "2/3", 0.25], ["C", "2a", 0, 0, 0]], "relaxed_in": "r²SCAN+D3", "starting_structure": "a calculated one from the Materials Project"}, "values": {"longitudinal_sound_speed_of_a_polycrystal_in_km/s": 7.41, "shear_sound_speed_of_a_polycrystal_in_km/s": 4.36, "Debye_mean_of_the_sound_speeds_in_km/s": 4.82, "highest_sound_speed_in_any_direction_in_km/s": 7.66, "lowest_sound_speed_in_any_direction_in_km/s": 3.94, "acoustic_impedance_of_a_polycrystal_in_MRayl": 48.1, "Debye_temperature_from_the_elastic_constants_in_K": 590, "least_lattice_thermal_conductivity_at_300_K_by_Cahill's_model_in_W/(m_K)": 1.22, "lattice_thermal_conductivity_at_300_K_by_Slack's_formula_in_W/(m_K)": null}, "notes_on_the_results": {"notes": ["Sound, from the elastic constants by the DFT code's r²SCAN+D3: in a polycrystal 7.41 km/s lengthwise and 4.36 in shear, from a bulk modulus of 192 GPa, a shear modulus of 124 GPa and a density of 6.50 g/cm³. Its acoustic impedance is 48.1 MRayl.", "The three waves' speeds in km/s are 7.19, 4.85 and 4.16 along a; 7.04, 4.85 and 4.85 along c. Over all directions they range from 3.94 to 7.66.", "Debye temperature: 590 K, from a mean speed of 4.82 km/s, which is over the single crystal's directions and weights the slowest waves most.", "Cahill's model gives 1.22 W/(m K) at 300 K for the conductivity that its lattice would have as a glass, which is roughly the least that it could have.", "In r²SCAN+D3 it is a metal, whose electrons carry and scatter heat, so Slack's estimate is left out."]}, "run_times": {"this_calculation": ["r²SCAN+D3 relaxation in a fixed cell for the elastic constants, 4 runs (8 atoms, 2,420 k-points): from 14 s (4 steps) to 88 s (5 steps) on 16 vCPUs, summing to 3.5 min."]}}